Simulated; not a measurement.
{"material": "Ti₃Ga on Si(001)", "family": "metallic compounds on silicon and germanium", "design": {"semiconductor": "Si", "face": "(001)", "contact": "Ti3Ga"}, "name": "Ti₃Ga on Si(001)", "semiconductor": "Si", "semiconductor_face": "(001)", "contact": "Ti3Ga", "contact_structure": "relaxed from COD 1523233", "contact_space_group": "P6_3/mmc", "spin": "none, so any magnetic order is left out", "terminating_element": null, "segregated_element": null, "method": "Periodic cells of alternating semiconductor and contact, each with two interfaces and its own orientation of the contact, which takes the strain. The learned potential PET-MAD chose each cell's endings and arrangement. Our DFT code then relaxed all but the semiconductor's middle in r²SCAN (PAW, 480 eV). A barrier joins r²SCAN's Fermi level to the bulk's HSE06 band edges through the electrostatic potential in that middle, with spin–orbit coupling in the valence edge. It and the interface energy are means of the cell's two interfaces. The interface energy is against the bulk semiconductor and the strained contact, whose strain energy is the learned potential's, at the chemical potentials given, which are in the middle of any range that is left free, and against the pure element for any added atoms. That with no reservoir has each cell at the potentials that favour it least, of those that the two crystals allow. A relaxation has settled once its forces are under 0.12 eV/Å and the next step promises under 0.03 eV, or once they are under 0.35 eV/Å and two steps have gained under 0.03 eV.", "check_against_measurements": {"summary": "This method failed its comparison with measurements on such contacts. Against published barriers of 12 compound contacts on Si and Ge, half of them sputtered nitrides and most with one reading, it was 0.30 eV off (root mean square). The difference between two contacts was 0.36 eV off, which is worse than the 0.26 eV of predicting none, and had the right sign in only 7 of 18 pairs that differ by 0.2 eV or more. Three of the nitrides, including the worst miss, had an amorphous layer at the interface, which the calculation lacks, but it fails without them too. SiGe and interface energies are unchecked. So these values are this method's, and aren't known to be a real contact's.", "properties": {}}, "notes": ["every interface is clean and at 0 K; the search lets the outer 3 to 4 Å of each crystal mix, which for a reactive metal can take up most or all of the contact, as that may be only 11 Å thick", "the search is short and can miss the lowest arrangement, and the barriers have no image lowering or band bending", "the k-mesh is shifted to leave out the zone's centre, so states at a band's very edge aren't sampled; a negative barrier means that the Fermi level lies in the band, and its size is rough", "VASP supplied the band edges' small steps from the k-mesh to the true extrema, and the spin–orbit shift"], "caution": "Some of these results are doubtful; see the notes after them.", "electron_barrier_eV": 0.37, "hole_barrier_eV": 0.75, "hse06_band_gap_eV": 1.12, "interface_energy_J_per_m2": 0.14, "interface_energy_with_no_reservoir_J_per_m2": 0.34, "values_are": "means over the cells", "cells_without_a_result": 0, "barrier_standard_error_eV": 0.1, "barrier_standard_error_is": "from the 0.14 eV by which such a contact's cells usually scatter", "chemical_potentials_against_the_elements_eV": {"Si": 0.0, "Ti": -0.24, "Ga": -0.72}, "cells": [{"contact_face": "(10-11)", "contact_strains_percent": [5.8, -2.8], "area_angstrom2": 118.4, "formula": "Ga24Si132Ti87", "electron_barrier_eV": 0.38, "hole_barrier_eV": 0.74, "interface_energy_J_per_m2": 0.06, "rough_electron_barriers_at_the_semiconductors_upper_and_lower_faces_from_the_field_in_its_middle_eV": [0.47, 0.28], "depth_of_the_deepest_atom_whose_bonding_differs_from_the_bulks_angstrom": 4.2, "k_mesh": [4, 2, 1], "largest_force_eV_per_angstrom": 0.083, "relaxation_settled": true, "thickest_mixed_layer_angstrom": 2.4, "contact_atoms": 111, "contact_atoms_over_3.6_angstrom_from_the_semiconductors": 65, "structure_from_the_learned_potential": {"lattice_angstrom": [[7.693, 0.0, 0.0], [0.0, 15.386, 0.0], [-0.634, 3.6, 36.668]], "species": ["Ga", "Ga", "Ga", "Ti", "Ti", "Ga", "Ga", "Ga", "Ti", "Ti", "Ti", "Ti", "Ti", "Ti", "Ti", "Ti", "Ti", "Ti", "Si", "Si", "Si", "Ti", "Si", "Si", "Ti", "Ti", "Ti", "Si", "Si", "Si", "Si", "Si", "Si", "Ti", "Ti", "Si", "Si", "Ti", "Si", "Si", "Si", "Si", "Si", "Si", "Si", "Si", "Si", "Si", "Si", "Si", "Si", "Si", "Si", "Si", "Si", "Si", "Si", "Si", "Si", "Si", "Si", "Si", "Si", "Si", "Si", "Si", "Si", "Si", "Si", "Si", "Si", "Si", "Si", "Si", "Si", "Si", "Si", "Si", "Si", "Si", "Si", "Si", "Si", "Si", "Si", "Si", "Si", "Si", "Si", "Si", "Si", "Si", "Si", "Si", "Si", "Si", "Si", "Si", "Si", "Si", "Si", "Si", "Si", "Si", "Si", "Si", "Si", "Si", "Si", "Si", "Si", "Si", "Si", "Si", "Si", "Si", "Si", "Si", "Si", "Si", "Si", "Si", "Si", "Si", "Si", "Si", "Si", "Si", "Si", "Si", "Si", "Si", "Si", "Si", "Si", "Si", "Si", "Si", "Si", "Si", "Si", "Ti", "Si", "Si", "Si", "Si", "Si", "Si", "Si", "Si", "Si", "Si", "Ti", "Ti", "Ti", "Si", "Si", "Si", "Si", "Si", "Ti", "Ti", "Si", "Ti", "Ti", "Ti", "Ti", "Ti", "Ti", "Ti", "Ti", "Ti", "Ga", "Ti", "Ga", "Ga", "Ti", "Ti", "Ti", "Ti", "Ga", "Ga", "Ga", "Ti", "Ti", "Ti", "Ti", "Ti", "Ti", "Ti", "Ti", "Ti", "Ti", "Ti", "Ti", "Ti", "Ti", "Ti", "Ga", "Ga", "Ga", "Ga", "Ga", "Ga", "Ti", "Ti", "Ti", "Ti", "Ti", "Ti", "Ti", "Ti", "Ti", "Ti", "Ti", "Ti", "Ti", "Ti", "Ti", "Ti", "Ti", "Ti", "Ga", "Ga", "Ga", "Ga", "Ga", "Ga", "Ti", "Ti", "Ti", "Ti", "Ti", "Ti", "Ti", "Ti", "Ti", "Ti", "Ti", "Ti", "Ti", "Ti", "Ti"], "cartesian_positions_angstrom": [[1.955, 3.302, -13.927], [7.115, 8.437, -13.864], [4.512, 13.572, -13.772], [5.988, 11.2, -13.649], [3.276, 0.721, -13.53], [5.771, 1.958, -13.366], [3.63, 7.006, -13.396], [0.91, 11.928, -13.381], [1.07, 6.006, -13.322], [2.066, 9.241, -13.207], [7.181, 14.723, -13.146], [4.283, 4.439, -12.993], [3.459, 11.391, -12.308], [1.099, 1.64, -11.867], [7.039, 3.874, -11.948], [5.223, 9.093, -11.823], [5.902, 6.46, -11.627], [2.05, 13.564, -11.642], [0.43, 7.995, -11.632], [2.083, 4.114, -11.579], [7.332, 12.992, -11.396], [4.951, 14.021, -11.14], [6.308, 1.012, -11.185], [5.667, 11.466, -11.08], [4.084, 2.381, -10.962], [0.516, 10.54, -10.92], [2.847, 6.814, -10.939], [2.948, 0.272, -10.916], [2.899, 9.415, -10.803], [0.457, 5.73, -10.612], [4.403, 4.772, -10.4], [7.608, 2.571, -9.82], [4.75, 7.939, -9.64], [0.275, 15.072, -9.736], [3.621, 11.543, -9.475], [0.966, 12.584, -9.365], [6.092, 10.017, -9.272], [7.454, 7.849, -9.199], [2.984, 13.97, -9.204], [6.111, 5.586, -8.942], [2.154, 1.981, -9.109], [5.59, 1.91, -8.832], [2.095, 5.711, -8.816], [5.821, 13.549, -8.81], [1.739, 9.587, -8.743], [2.07, 0.118, -7.596], [1.955, 3.786, -7.528], [5.774, 11.588, -7.518], [1.858, 7.615, -7.463], [5.859, 3.8, -7.445], [5.824, 0.04, -7.428], [5.596, 7.408, -7.465], [1.871, 11.484, -7.41], [3.854, 11.544, -6.131], [3.89, 0.018, -6.099], [3.881, 3.854, -6.146], [3.762, 7.684, -6.083], [-0.042, 11.528, -6.092], [0.1, 0.002, -6.157], [0.067, 3.837, -6.108], [-0.088, 7.693, -6.138], [3.846, 13.462, -4.76], [3.846, 1.923, -4.76], [3.846, 5.77, -4.76], [3.846, 9.616, -4.76], [0.0, 13.462, -4.76], [0.0, 1.923, -4.76], [0.0, 5.77, -4.76], [0.0, 9.616, -4.76], [5.77, 9.616, -3.4], [5.77, 13.462, -3.4], [5.77, 1.923, -3.4], [5.77, 5.77, -3.4], [1.923, 9.616, -3.4], [1.923, 13.462, -3.4], [1.923, 1.923, -3.4], [1.923, 5.77, -3.4], [5.77, 11.539, -2.04], [5.77, 15.386, -2.04], [5.77, 3.846, -2.04], [5.77, 7.693, -2.04], [1.923, 11.539, -2.04], [1.923, 15.386, -2.04], [1.923, 3.846, -2.04], [1.923, 7.693, -2.04], [0.0, 7.693, -0.68], [0.0, 11.539, -0.68], [0.0, 0.0, -0.68], [0.0, 3.846, -0.68], [3.846, 7.693, -0.68], [3.846, 11.539, -0.68], [3.846, 0.0, -0.68], [3.846, 3.846, -0.68], [0.0, 9.616, 0.68], [0.0, 13.462, 0.68], [0.0, 1.923, 0.68], [0.0, 5.77, 0.68], [3.846, 9.616, 0.68], [3.846, 13.462, 0.68], [3.846, 1.923, 0.68], [3.846, 5.77, 0.68], [1.923, 5.77, 2.04], [1.923, 9.616, 2.04], [1.923, 13.462, 2.04], [1.923, 1.923, 2.04], [5.77, 5.77, 2.04], [5.77, 9.616, 2.04], [5.77, 13.462, 2.04], [5.77, 1.923, 2.04], [1.923, 7.693, 3.4], [1.923, 11.539, 3.4], [1.923, 15.386, 3.4], [1.923, 3.846, 3.4], [5.77, 7.693, 3.4], [5.77, 11.539, 3.4], [5.77, 15.386, 3.4], [5.77, 3.846, 3.4], [3.846, 3.846, 4.76], [3.846, 7.693, 4.76], [3.846, 11.539, 4.76], [3.846, 0.0, 4.76], [0.0, 3.846, 4.76], [0.0, 7.693, 4.76], [0.0, 11.539, 4.76], [0.0, 0.0, 4.76], [3.779, 5.793, 6.114], [3.796, 9.6, 6.163], [3.894, 13.487, 6.113], [3.905, 1.906, 6.089], [7.683, 5.724, 6.146], [7.603, 9.625, 6.135], [7.69, 13.477, 6.168], [0.003, 1.926, 6.094], [5.815, 1.413, 7.38], [5.701, 5.561, 7.408], [1.814, 9.648, 7.481], [5.702, 9.493, 7.56], [1.967, 2.028, 7.378], [1.89, 5.905, 7.559], [5.753, 13.568, 7.565], [2.0, 13.496, 7.524], [7.184, 15.217, 8.956], [2.356, 0.175, 8.69], [2.481, 3.904, 8.669], [5.604, 11.514, 8.825], [5.847, 7.301, 8.875], [1.808, 11.532, 8.918], [1.426, 7.869, 8.971], [4.86, 4.161, 9.201], [6.058, 2.092, 9.61], [-0.091, 12.749, 9.695], [3.627, 7.426, 9.745], [0.763, 2.89, 10.506], [2.902, 13.635, 10.411], [5.346, 9.241, 10.268], [5.431, 14.285, 10.725], [3.604, 11.035, 10.443], [1.26, 0.362, 10.698], [7.004, 5.066, 10.431], [0.077, 9.862, 10.672], [1.766, 5.735, 10.434], [3.845, 1.021, 10.841], [3.145, 3.589, 10.981], [7.414, 7.479, 10.981], [5.993, 11.73, 11.309], [4.543, 5.876, 11.498], [2.496, 8.807, 11.51], [5.549, 3.359, 11.724], [1.372, 11.6, 11.725], [6.669, 0.933, 11.825], [0.044, 13.908, 11.953], [1.734, 0.784, 13.025], [5.279, 8.299, 12.854], [3.951, 10.996, 12.947], [0.207, 3.057, 13.152], [2.605, 13.523, 13.144], [6.953, 5.586, 12.888], [5.186, 14.372, 13.321], [0.167, 9.394, 13.238], [2.713, 4.112, 13.38], [1.61, 6.844, 13.247], [4.255, 1.66, 13.51], [6.721, 12.031, 13.731], [5.484, 3.921, 14.554], [0.322, 14.22, 14.699], [2.92, 9.016, 14.465], [6.689, 1.257, 14.689], [1.536, 11.601, 14.672], [4.133, 6.407, 14.487], [1.788, 2.23, 15.27], [4.311, 12.495, 15.224], [6.876, 7.385, 15.02], [0.593, 4.804, 15.15], [3.156, 15.062, 15.24], [5.696, 9.911, 15.07], [4.484, 1.953, 16.261], [7.016, 12.174, 16.364], [1.931, 7.065, 16.114], [3.167, 4.453, 16.204], [5.7, 14.684, 16.29], [0.593, 9.545, 16.178], [7.048, 2.967, 16.824], [1.936, 13.199, 16.853], [4.505, 8.055, 16.725], [5.734, 5.479, 16.802], [0.605, 0.34, 16.896], [3.208, 10.562, 16.809], [0.769, 5.157, 17.886], [3.314, 0.04, 17.964], [5.916, 10.239, 17.886], [1.954, 2.624, 17.964], [4.522, 12.852, 17.97], [7.117, 7.713, 17.876], [4.69, 3.519, 18.491], [7.296, 13.755, 18.504], [2.173, 8.601, 18.445], [3.487, 6.058, 18.44], [6.075, 0.936, 18.48], [0.988, 11.132, 18.474], [7.406, 3.198, 19.592], [2.316, 13.421, 19.587], [4.911, 8.313, 19.518], [6.072, 5.706, 19.585], [0.972, 0.588, 19.621], [3.591, 10.808, 19.61], [2.286, 4.228, 20.209], [4.918, 14.48, 20.172], [7.484, 9.32, 20.171], [0.959, 6.698, 20.113], [3.559, 1.617, 20.169], [6.164, 11.806, 20.122], [3.697, 6.429, 21.235], [6.316, 1.297, 21.238], [1.18, 11.473, 21.233], [4.856, 3.85, 21.289], [-0.22, 14.05, 21.207], [2.4, 8.925, 21.225], [-0.1, 4.82, 21.867], [2.57, 14.98, 21.729], [5.19, 9.786, 21.917], [6.452, 7.379, 21.795], [1.314, 2.198, 21.85], [4.008, 12.527, 21.83]]}, "structure_relaxed_in_r2scan": {"lattice_angstrom": [[7.693, 0.0, 0.0], [0.0, 15.386, 0.0], [-0.728, 3.598, 36.641]], "species": ["Ga", "Ga", "Ga", "Ti", "Ti", "Ga", "Ga", "Ga", "Ti", "Ti", "Ti", "Ti", "Ti", "Ti", "Ti", "Ti", "Ti", "Ti", "Si", "Si", "Si", "Ti", "Si", "Si", "Ti", "Ti", "Ti", "Si", "Si", "Si", "Si", "Si", "Si", "Ti", "Ti", "Si", "Si", "Ti", "Si", "Si", "Si", "Si", "Si", "Si", "Si", "Si", "Si", "Si", "Si", "Si", "Si", "Si", "Si", "Si", "Si", "Si", "Si", "Si", "Si", "Si", "Si", "Si", "Si", "Si", "Si", "Si", "Si", "Si", "Si", "Si", "Si", "Si", "Si", "Si", "Si", "Si", "Si", "Si", "Si", "Si", "Si", "Si", "Si", "Si", "Si", "Si", "Si", "Si", "Si", "Si", "Si", "Si", "Si", "Si", "Si", "Si", "Si", "Si", "Si", "Si", "Si", "Si", "Si", "Si", "Si", "Si", "Si", "Si", "Si", "Si", "Si", "Si", "Si", "Si", "Si", "Si", "Si", "Si", "Si", "Si", "Si", "Si", "Si", "Si", "Si", "Si", "Si", "Si", "Si", "Si", "Si", "Si", "Si", "Si", "Si", "Si", "Si", "Si", "Si", "Si", "Si", "Ti", "Si", "Si", "Si", "Si", "Si", "Si", "Si", "Si", "Si", "Si", "Ti", "Ti", "Ti", "Si", "Si", "Si", "Si", "Si", "Ti", "Ti", "Si", "Ti", "Ti", "Ti", "Ti", "Ti", "Ti", "Ti", "Ti", "Ti", "Ga", "Ti", "Ga", "Ga", "Ti", "Ti", "Ti", "Ti", "Ga", "Ga", "Ga", "Ti", "Ti", "Ti", "Ti", "Ti", "Ti", "Ti", "Ti", "Ti", "Ti", "Ti", "Ti", "Ti", "Ti", "Ti", "Ga", "Ga", "Ga", "Ga", "Ga", "Ga", "Ti", "Ti", "Ti", "Ti", "Ti", "Ti", "Ti", "Ti", "Ti", "Ti", "Ti", "Ti", "Ti", "Ti", "Ti", "Ti", "Ti", "Ti", "Ga", "Ga", "Ga", "Ga", "Ga", "Ga", "Ti", "Ti", "Ti", "Ti", "Ti", "Ti", "Ti", "Ti", "Ti", "Ti", "Ti", "Ti", "Ti", "Ti", "Ti"], "cartesian_positions_angstrom": [[2.049, 3.252, -13.918], [7.182, 8.424, -13.824], [4.554, 13.559, -13.728], [5.991, 11.194, -13.598], [3.333, 0.718, -13.483], [5.871, 1.935, -13.297], [3.71, 6.992, -13.403], [0.873, 11.951, -13.361], [1.166, 6.042, -13.42], [2.176, 9.221, -13.267], [7.156, 14.699, -13.086], [4.359, 4.429, -13.085], [3.352, 11.376, -12.272], [1.028, 1.687, -11.805], [7.04, 3.938, -11.824], [5.144, 9.01, -11.785], [6.088, 6.476, -11.814], [1.931, 13.562, -11.621], [0.617, 8.069, -11.63], [2.176, 4.114, -11.626], [7.21, 12.968, -11.364], [4.881, 14.014, -11.051], [6.251, 0.964, -11.08], [5.56, 11.423, -11.01], [4.067, 2.376, -11.01], [0.4, 10.544, -10.895], [3.049, 6.758, -10.905], [2.878, 0.266, -10.89], [2.793, 9.337, -10.79], [0.71, 5.868, -10.876], [4.625, 4.74, -10.532], [7.573, 2.558, -9.698], [5.012, 7.555, -9.6], [0.278, 15.086, -9.71], [3.438, 11.51, -9.513], [0.868, 12.565, -9.362], [6.025, 9.903, -9.248], [7.51, 7.752, -9.188], [2.88, 13.958, -9.201], [6.754, 5.138, -9.437], [2.168, 1.991, -9.118], [5.491, 2.042, -8.795], [2.074, 5.755, -8.82], [5.924, 13.507, -8.796], [1.691, 9.609, -8.726], [2.061, 0.124, -7.564], [1.868, 3.81, -7.542], [5.765, 11.528, -7.521], [1.905, 7.644, -7.436], [5.727, 4.285, -7.414], [5.822, 0.09, -7.466], [5.666, 6.828, -7.375], [1.891, 11.506, -7.386], [3.862, 11.545, -6.106], [3.906, 0.012, -6.102], [3.787, 3.851, -6.134], [3.852, 7.678, -6.115], [-0.048, 11.524, -6.095], [0.08, 0.012, -6.159], [-0.033, 3.865, -6.12], [-0.093, 7.672, -6.161], [3.846, 13.462, -4.76], [3.846, 1.923, -4.76], [3.846, 5.77, -4.76], [3.846, 9.616, -4.76], [0.0, 13.462, -4.76], [0.0, 1.923, -4.76], [0.0, 5.77, -4.76], [0.0, 9.616, -4.76], [5.77, 9.616, -3.4], [5.77, 13.462, -3.4], [5.77, 1.923, -3.4], [5.77, 5.77, -3.4], [1.923, 9.616, -3.4], [1.923, 13.462, -3.4], [1.923, 1.923, -3.4], [1.923, 5.77, -3.4], [5.77, 11.539, -2.04], [5.77, 15.386, -2.04], [5.77, 3.846, -2.04], [5.77, 7.693, -2.04], [1.923, 11.539, -2.04], [1.923, 15.386, -2.04], [1.923, 3.846, -2.04], [1.923, 7.693, -2.04], [0.0, 7.693, -0.68], [0.0, 11.539, -0.68], [0.0, 0.0, -0.68], [0.0, 3.846, -0.68], [3.846, 7.693, -0.68], [3.846, 11.539, -0.68], [3.846, 0.0, -0.68], [3.846, 3.846, -0.68], [0.0, 9.616, 0.68], [0.0, 13.462, 0.68], [0.0, 1.923, 0.68], [0.0, 5.77, 0.68], [3.846, 9.616, 0.68], [3.846, 13.462, 0.68], [3.846, 1.923, 0.68], [3.846, 5.77, 0.68], [1.923, 5.77, 2.04], [1.923, 9.616, 2.04], [1.923, 13.462, 2.04], [1.923, 1.923, 2.04], [5.77, 5.77, 2.04], [5.77, 9.616, 2.04], [5.77, 13.462, 2.04], [5.77, 1.923, 2.04], [1.923, 7.693, 3.4], [1.923, 11.539, 3.4], [1.923, 15.386, 3.4], [1.923, 3.846, 3.4], [5.77, 7.693, 3.4], [5.77, 11.539, 3.4], [5.77, 15.386, 3.4], [5.77, 3.846, 3.4], [3.846, 3.846, 4.76], [3.846, 7.693, 4.76], [3.846, 11.539, 4.76], [3.846, 0.0, 4.76], [0.0, 3.846, 4.76], [0.0, 7.693, 4.76], [0.0, 11.539, 4.76], [0.0, 0.0, 4.76], [3.796, 5.797, 6.123], [3.805, 9.599, 6.167], [3.91, 13.488, 6.123], [3.895, 1.914, 6.106], [7.716, 5.73, 6.149], [7.614, 9.619, 6.134], [7.678, 13.476, 6.153], [-0.007, 1.93, 6.092], [5.818, 1.428, 7.404], [5.732, 5.566, 7.41], [1.815, 9.636, 7.498], [5.716, 9.518, 7.557], [1.941, 2.018, 7.413], [1.917, 5.935, 7.587], [5.774, 13.582, 7.585], [1.994, 13.5, 7.516], [7.242, 15.236, 8.979], [2.37, 0.158, 8.7], [2.521, 3.919, 8.679], [5.617, 11.529, 8.839], [5.862, 7.268, 8.922], [1.778, 11.541, 8.923], [1.38, 7.916, 9.063], [4.888, 4.082, 9.146], [6.189, 2.125, 9.616], [-0.106, 12.762, 9.7], [3.622, 7.382, 9.734], [0.83, 2.874, 10.519], [2.941, 13.614, 10.468], [5.322, 9.25, 10.225], [5.455, 14.262, 10.712], [3.6, 11.036, 10.426], [1.328, 0.338, 10.741], [6.993, 5.032, 10.383], [0.108, 9.821, 10.653], [1.738, 5.721, 10.438], [3.894, 1.086, 10.807], [3.175, 3.628, 10.998], [7.343, 7.443, 11.077], [5.998, 11.704, 11.331], [4.598, 5.898, 11.543], [2.502, 8.779, 11.475], [5.564, 3.341, 11.734], [1.357, 11.602, 11.737], [6.71, 0.911, 11.831], [0.03, 13.906, 11.964], [1.826, 0.773, 13.046], [5.24, 8.362, 12.829], [3.868, 11.028, 12.92], [0.254, 3.01, 13.167], [2.611, 13.501, 13.163], [7.051, 5.512, 12.868], [5.157, 14.394, 13.31], [0.217, 9.349, 13.22], [2.707, 4.099, 13.411], [1.652, 6.846, 13.229], [4.281, 1.668, 13.513], [6.702, 12.04, 13.76], [5.472, 3.94, 14.553], [0.309, 14.226, 14.71], [2.898, 9.024, 14.467], [6.677, 1.242, 14.694], [1.494, 11.618, 14.699], [4.115, 6.402, 14.492], [1.794, 2.218, 15.294], [4.315, 12.47, 15.225], [6.83, 7.364, 14.943], [0.6, 4.802, 15.156], [3.153, 15.055, 15.256], [5.685, 9.927, 15.06], [4.495, 1.952, 16.266], [7.0, 12.175, 16.392], [1.91, 7.075, 16.116], [3.175, 4.447, 16.207], [5.687, 14.676, 16.295], [0.574, 9.522, 16.165], [7.046, 2.975, 16.813], [1.906, 13.219, 16.863], [4.485, 8.064, 16.712], [5.728, 5.481, 16.794], [0.556, 0.356, 16.9], [3.157, 10.571, 16.807], [0.78, 5.15, 17.882], [3.3, 0.034, 17.974], [5.865, 10.232, 17.892], [1.944, 2.604, 17.966], [4.482, 12.849, 17.978], [7.094, 7.7, 17.851], [4.678, 3.517, 18.511], [7.25, 13.779, 18.522], [2.144, 8.599, 18.431], [3.49, 6.074, 18.441], [6.055, 0.967, 18.494], [0.977, 11.136, 18.466], [7.427, 3.197, 19.575], [2.291, 13.418, 19.59], [4.91, 8.27, 19.528], [6.068, 5.689, 19.591], [0.943, 0.576, 19.634], [3.574, 10.794, 19.603], [2.269, 4.233, 20.224], [4.885, 14.49, 20.178], [7.466, 9.309, 20.148], [0.928, 6.686, 20.096], [3.498, 1.62, 20.176], [6.156, 11.81, 20.09], [3.733, 6.41, 21.214], [6.25, 1.326, 21.244], [1.158, 11.493, 21.198], [4.844, 3.816, 21.279], [-0.264, 14.061, 21.207], [2.358, 8.902, 21.188], [-0.132, 4.762, 21.872], [2.582, 14.978, 21.738], [5.192, 9.787, 21.831], [6.474, 7.376, 21.817], [1.27, 2.198, 21.861], [4.017, 12.528, 21.816]]}}, {"contact_face": "(20-21)", "contact_strains_percent": [3.9, -4.3], "area_angstrom2": 118.4, "formula": "Ga21Si135Ti72", "electron_barrier_eV": 0.36, "hole_barrier_eV": 0.76, "interface_energy_J_per_m2": 0.23, "rough_electron_barriers_at_the_semiconductors_upper_and_lower_faces_from_the_field_in_its_middle_eV": [0.45, 0.28], "depth_of_the_deepest_atom_whose_bonding_differs_from_the_bulks_angstrom": 4.2, "k_mesh": [6, 2, 1], "largest_force_eV_per_angstrom": 0.111, "relaxation_settled": true, "thickest_mixed_layer_angstrom": 2.6, "contact_atoms": 93, "contact_atoms_over_3.6_angstrom_from_the_semiconductors": 43, "structure_from_the_learned_potential": {"lattice_angstrom": [[3.846, 3.846, 0.0], [-15.386, 15.386, 0.0], [4.268, -7.661, 34.913]], "species": ["Ga", "Ga", "Ti", "Ti", "Ti", "Ti", "Ti", "Ti", "Ga", "Ti", "Ti", "Ti", "Ti", "Ga", "Ti", "Ti", "Ga", "Si", "Ga", "Ti", "Si", "Si", "Ti", "Ga", "Ti", "Ti", "Ti", "Ti", "Ti", "Ti", "Ti", "Si", "Ti", "Si", "Si", "Si", "Si", "Ti", "Ti", "Si", "Si", "Si", "Si", "Si", "Si", "Si", "Si", "Si", "Si", "Si", "Si", "Si", "Si", "Si", "Si", "Si", "Si", "Si", "Si", "Si", "Si", "Si", "Si", "Si", "Si", "Si", "Si", "Si", "Si", "Si", "Si", "Si", "Si", "Si", "Si", "Si", "Si", "Si", "Si", "Si", "Si", "Si", "Si", "Si", "Si", "Si", "Si", "Si", "Si", "Si", "Si", "Si", "Si", "Si", "Si", "Si", "Si", "Si", "Si", "Si", "Si", "Si", "Si", "Si", "Si", "Si", "Si", "Si", "Si", "Si", "Si", "Si", "Si", "Si", "Si", "Si", "Si", "Si", "Si", "Si", "Si", "Si", "Si", "Si", "Si", "Si", "Si", "Si", "Si", "Si", "Si", "Si", "Si", "Si", "Si", "Si", "Si", "Si", "Si", "Si", "Si", "Si", "Si", "Si", "Si", "Si", "Si", "Si", "Si", "Si", "Si", "Si", "Si", "Si", "Si", "Ti", "Si", "Si", "Si", "Si", "Si", "Si", "Si", "Si", "Ti", "Ti", "Ti", "Ti", "Ti", "Ti", "Ti", "Si", "Ti", "Si", "Si", "Ti", "Ti", "Ti", "Ga", "Ga", "Ti", "Ti", "Ti", "Ti", "Ga", "Ti", "Ti", "Ti", "Ga", "Ti", "Ti", "Ti", "Ti", "Ga", "Ga", "Ti", "Ga", "Ga", "Ti", "Ti", "Ti", "Ti", "Ti", "Ti", "Ti", "Ti", "Ti", "Ti", "Ti", "Ti", "Ga", "Ga", "Ga", "Ga", "Ti", "Ti", "Ti", "Ti", "Ti", "Ti", "Ti", "Ti", "Ti", "Ti", "Ti", "Ti", "Ga", "Ga"], "cartesian_positions_angstrom": [[-10.596, 13.791, -15.552], [-0.763, 7.946, -15.264], [2.126, 2.975, -15.316], [-7.808, 8.972, -15.154], [-5.939, 10.83, -15.128], [-8.51, 15.584, -15.144], [-2.457, 5.801, -15.028], [0.191, 1.039, -15.048], [-0.449, 3.934, -15.089], [-11.249, 16.446, -15.08], [1.397, 6.008, -15.04], [-5.755, 6.862, -14.8], [-13.22, 14.497, -14.983], [-6.66, 13.553, -14.831], [-3.755, 8.627, -14.642], [-8.866, 11.92, -14.727], [-4.181, 10.948, -13.283], [2.163, 4.364, -13.168], [-13.049, 16.682, -13.126], [-3.966, 5.79, -12.979], [-2.128, 3.961, -13.054], [-9.576, 16.464, -13.021], [-11.155, 14.231, -12.999], [-1.958, 7.601, -12.889], [-0.058, 5.625, -12.787], [-8.803, 9.919, -12.61], [-0.043, 2.58, -12.677], [-6.133, 8.92, -12.524], [-6.837, 11.77, -12.432], [-7.683, 14.755, -12.47], [-10.971, 18.644, -12.348], [-9.356, 12.528, -12.267], [-6.145, 6.161, -11.6], [-4.036, 7.906, -11.517], [-0.004, 7.729, -11.287], [-4.364, 11.733, -11.048], [-12.492, 15.086, -10.939], [1.914, 3.787, -10.722], [-9.786, 15.261, -10.596], [-11.307, 12.907, -10.595], [-7.557, 13.299, -10.343], [0.118, 1.684, -10.314], [-7.566, 10.21, -10.29], [-11.642, 17.236, -10.228], [0.007, 5.617, -10.21], [-3.845, 5.912, -10.131], [-4.012, 9.669, -9.883], [-13.415, 13.554, -9.076], [-9.525, 9.712, -8.929], [-9.525, 13.294, -8.928], [-1.849, 1.914, -8.878], [-1.884, 5.778, -8.827], [-1.935, 9.673, -8.759], [-13.493, 17.269, -8.764], [-5.935, 9.686, -8.676], [-9.592, 15.374, -7.633], [-1.917, 3.834, -7.499], [1.91, 3.855, -7.469], [-5.735, 11.667, -7.467], [-1.912, 7.695, -7.47], [-13.449, 15.317, -7.475], [-9.604, 11.518, -7.44], [-5.815, 7.732, -7.4], [-3.869, 11.541, -6.071], [-7.668, 11.563, -6.113], [-3.838, 3.84, -6.121], [-3.844, 7.703, -6.115], [0.005, -0.014, -6.124], [-0.011, 3.849, -6.117], [-7.718, 15.379, -6.156], [-11.49, 15.376, -6.169], [-7.693, 9.616, -4.76], [-7.693, 13.462, -4.76], [-3.846, 5.77, -4.76], [-3.846, 9.616, -4.76], [0.0, 1.923, -4.76], [0.0, 5.77, -4.76], [-11.539, 13.462, -4.76], [-11.539, 17.309, -4.76], [-1.923, 9.616, -3.4], [-5.77, 9.616, -3.4], [-1.923, 1.923, -3.4], [-1.923, 5.77, -3.4], [-13.462, 13.462, -3.4], [1.923, 1.923, -3.4], [-9.616, 9.616, -3.4], [-9.616, 13.462, -3.4], [-5.77, 7.693, -2.04], [-5.77, 11.539, -2.04], [-1.923, 3.846, -2.04], [-1.923, 7.693, -2.04], [-13.462, 15.386, -2.04], [1.923, 3.846, -2.04], [-9.616, 11.539, -2.04], [-9.616, 15.386, -2.04], [-3.846, 3.846, -0.68], [-3.846, 7.693, -0.68], [0.0, 0.0, -0.68], [0.0, 3.846, -0.68], [-7.693, 15.386, -0.68], [-11.539, 15.386, -0.68], [-7.693, 7.693, -0.68], [-7.693, 11.539, -0.68], [-3.846, 5.77, 0.68], [-3.846, 9.616, 0.68], [0.0, 1.923, 0.68], [0.0, 5.77, 0.68], [-11.539, 13.462, 0.68], [-11.539, 17.309, 0.68], [-7.693, 9.616, 0.68], [-7.693, 13.462, 0.68], [-1.923, 1.923, 2.04], [-1.923, 5.77, 2.04], [-13.462, 13.462, 2.04], [1.923, 1.923, 2.04], [-9.616, 9.616, 2.04], [-9.616, 13.462, 2.04], [-1.923, 9.616, 2.04], [-5.77, 9.616, 2.04], [-1.923, 3.846, 3.4], [-1.923, 7.693, 3.4], [-13.462, 15.386, 3.4], [1.923, 3.846, 3.4], [-9.616, 11.539, 3.4], [-9.616, 15.386, 3.4], [-5.77, 7.693, 3.4], [-5.77, 11.539, 3.4], [0.0, 0.0, 4.76], [0.0, 3.846, 4.76], [-7.693, 15.386, 4.76], [-11.539, 15.386, 4.76], [-7.693, 7.693, 4.76], [-7.693, 11.539, 4.76], [-3.846, 3.846, 4.76], [-3.846, 7.693, 4.76], [-0.022, 1.882, 6.154], [0.009, 5.794, 6.135], [-11.557, 13.466, 6.108], [-11.527, 17.328, 6.163], [-7.641, 9.612, 6.067], [-7.723, 13.469, 6.1], [-3.935, 5.754, 6.103], [-3.792, 9.62, 6.134], [-1.985, 5.626, 7.353], [-9.685, 13.546, 7.457], [-9.554, 9.612, 7.395], [-5.737, 9.703, 7.487], [-13.421, 13.463, 7.534], [-5.775, 5.783, 7.604], [1.92, 1.998, 7.556], [1.891, 5.605, 7.588], [-1.543, 3.808, 8.796], [-13.394, 15.406, 8.806], [0.885, 3.756, 8.851], [-9.538, 11.536, 8.832], [-7.733, 13.546, 8.936], [-9.326, 15.528, 9.045], [-5.801, 7.725, 9.064], [3.524, 3.765, 9.22], [-5.83, 11.588, 9.017], [-0.04, 7.202, 9.265], [-4.029, 9.384, 9.393], [-7.683, 9.41, 9.273], [-2.405, 6.51, 9.46], [-1.613, 9.083, 10.146], [1.921, 5.538, 10.423], [1.863, 2.011, 10.608], [-9.994, 17.439, 10.681], [-7.82, 11.447, 10.789], [-10.969, 12.36, 10.856], [-3.964, 11.407, 10.934], [-11.71, 15.313, 11.035], [-4.049, 7.546, 11.062], [-6.192, 13.552, 11.114], [-0.143, 3.826, 11.267], [-2.751, 4.508, 11.214], [-8.972, 14.378, 11.272], [-0.815, 6.386, 11.458], [-5.914, 9.54, 11.368], [3.664, 3.861, 11.584], [-1.152, 8.697, 13.053], [-0.232, 2.034, 13.176], [1.639, 3.911, 13.171], [-8.042, 9.65, 13.035], [-9.007, 16.367, 13.136], [-6.081, 11.63, 13.056], [-10.899, 14.315, 13.211], [-11.7, 17.148, 13.187], [-2.992, 6.65, 13.24], [-13.591, 15.291, 13.243], [-7.016, 14.507, 13.306], [-5.904, 7.584, 13.269], [-3.949, 9.502, 13.248], [-8.832, 12.42, 13.369], [0.885, 6.62, 13.547], [-1.106, 4.71, 13.576], [-6.118, 9.747, 15.131], [3.508, 3.935, 15.307], [-1.258, 6.87, 15.352], [-10.96, 12.586, 15.378], [-3.207, 4.902, 15.414], [-9.034, 14.509, 15.286], [-4.134, 11.605, 15.272], [1.632, 1.964, 15.458], [-4.094, 7.724, 15.415], [-9.914, 17.364, 15.478], [-8.849, 10.574, 15.53], [0.745, 4.745, 15.722], [-6.919, 12.505, 15.497], [-1.197, 2.798, 15.73], [-2.106, 9.58, 15.514], [-11.782, 15.384, 15.61], [-9.006, 12.671, 17.449], [0.463, 6.936, 17.58], [-4.285, 9.804, 17.351], [-13.878, 15.563, 17.634], [-6.162, 7.914, 17.314], [-11.928, 17.506, 17.607], [-7.03, 14.49, 17.534], [-1.39, 4.936, 17.63], [-7.017, 10.693, 17.613], [2.499, 4.864, 17.847], [-11.737, 13.579, 17.791], [-2.25, 7.754, 17.735], [-9.812, 15.519, 17.687], [-4.166, 5.82, 17.766], [-5.035, 12.524, 17.744], [0.629, 2.883, 17.971]]}, "structure_relaxed_in_r2scan": {"lattice_angstrom": [[3.846, 3.846, 0.0], [-15.386, 15.386, 0.0], [4.272, -7.651, 34.899]], "species": ["Ga", "Ga", "Ti", "Ti", "Ti", "Ti", "Ti", "Ti", "Ga", "Ti", "Ti", "Ti", "Ti", "Ga", "Ti", "Ti", "Ga", "Si", "Ga", "Ti", "Si", "Si", "Ti", "Ga", "Ti", "Ti", "Ti", "Ti", "Ti", "Ti", "Ti", "Si", "Ti", "Si", "Si", "Si", "Si", "Ti", "Ti", "Si", "Si", "Si", "Si", "Si", "Si", "Si", "Si", "Si", "Si", "Si", "Si", "Si", "Si", "Si", "Si", "Si", "Si", "Si", "Si", "Si", "Si", "Si", "Si", "Si", "Si", "Si", "Si", "Si", "Si", "Si", "Si", "Si", "Si", "Si", "Si", "Si", "Si", "Si", "Si", "Si", "Si", "Si", "Si", "Si", "Si", "Si", "Si", "Si", "Si", "Si", "Si", "Si", "Si", "Si", "Si", "Si", "Si", "Si", "Si", "Si", "Si", "Si", "Si", "Si", "Si", "Si", "Si", "Si", "Si", "Si", "Si", "Si", "Si", "Si", "Si", "Si", "Si", "Si", "Si", "Si", "Si", "Si", "Si", "Si", "Si", "Si", "Si", "Si", "Si", "Si", "Si", "Si", "Si", "Si", "Si", "Si", "Si", "Si", "Si", "Si", "Si", "Si", "Si", "Si", "Si", "Si", "Si", "Si", "Si", "Si", "Si", "Si", "Si", "Si", "Si", "Ti", "Si", "Si", "Si", "Si", "Si", "Si", "Si", "Si", "Ti", "Ti", "Ti", "Ti", "Ti", "Ti", "Ti", "Si", "Ti", "Si", "Si", "Ti", "Ti", "Ti", "Ga", "Ga", "Ti", "Ti", "Ti", "Ti", "Ga", "Ti", "Ti", "Ti", "Ga", "Ti", "Ti", "Ti", "Ti", "Ga", "Ga", "Ti", "Ga", "Ga", "Ti", "Ti", "Ti", "Ti", "Ti", "Ti", "Ti", "Ti", "Ti", "Ti", "Ti", "Ti", "Ga", "Ga", "Ga", "Ga", "Ti", "Ti", "Ti", "Ti", "Ti", "Ti", "Ti", "Ti", "Ti", "Ti", "Ti", "Ti", "Ga", "Ga"], "cartesian_positions_angstrom": [[-10.588, 13.787, -15.526], [-0.742, 7.947, -15.282], [2.146, 2.976, -15.273], [-7.831, 8.961, -15.15], [-5.974, 10.818, -15.15], [-8.5, 15.569, -15.123], [-2.452, 5.805, -15.008], [0.203, 1.037, -15.005], [-0.449, 3.931, -15.087], [-11.23, 16.434, -15.057], [1.388, 6.013, -15.043], [-5.744, 6.814, -14.799], [-13.204, 14.476, -15.018], [-6.666, 13.526, -14.83], [-3.784, 8.596, -14.614], [-8.86, 11.881, -14.757], [-4.217, 10.907, -13.285], [2.149, 4.424, -13.157], [-13.08, 16.576, -13.158], [-3.96, 5.751, -12.958], [-2.105, 3.967, -13.071], [-9.546, 16.485, -13.012], [-11.153, 14.292, -12.961], [-1.964, 7.614, -12.916], [-0.054, 5.687, -12.78], [-8.855, 9.915, -12.592], [0.005, 2.619, -12.675], [-6.211, 8.911, -12.515], [-6.851, 11.754, -12.424], [-7.697, 14.742, -12.457], [-11.045, 18.586, -12.376], [-9.389, 12.532, -12.291], [-6.179, 6.191, -11.606], [-4.069, 7.955, -11.592], [-0.008, 7.729, -11.268], [-4.405, 11.713, -11.076], [-12.536, 15.103, -10.906], [1.908, 3.824, -10.723], [-9.764, 15.261, -10.565], [-11.327, 12.912, -10.61], [-7.571, 13.308, -10.345], [0.127, 1.691, -10.341], [-7.539, 10.236, -10.315], [-11.614, 17.244, -10.221], [0.013, 5.626, -10.214], [-3.828, 5.94, -10.176], [-3.998, 9.663, -9.878], [-13.395, 13.545, -9.032], [-9.517, 9.717, -8.95], [-9.548, 13.301, -8.907], [-1.841, 1.916, -8.879], [-1.883, 5.785, -8.837], [-1.907, 9.669, -8.764], [-13.496, 17.244, -8.768], [-5.931, 9.667, -8.688], [-9.598, 15.376, -7.619], [-1.921, 3.838, -7.503], [1.909, 3.849, -7.478], [-5.734, 11.661, -7.486], [-1.905, 7.698, -7.468], [-13.447, 15.313, -7.45], [-9.607, 11.505, -7.436], [-5.805, 7.718, -7.399], [-3.87, 11.538, -6.077], [-7.664, 11.567, -6.119], [-3.833, 3.838, -6.119], [-3.839, 7.706, -6.112], [-0.003, -0.016, -6.123], [-0.011, 3.849, -6.123], [-7.722, 15.376, -6.154], [-11.488, 15.376, -6.156], [-7.693, 9.616, -4.76], [-7.693, 13.462, -4.76], [-3.846, 5.77, -4.76], [-3.846, 9.616, -4.76], [0.0, 1.923, -4.76], [0.0, 5.77, -4.76], [-11.539, 13.462, -4.76], [-11.539, 17.309, -4.76], [-1.923, 9.616, -3.4], [-5.77, 9.616, -3.4], [-1.923, 1.923, -3.4], [-1.923, 5.77, -3.4], [-13.462, 13.462, -3.4], [1.923, 1.923, -3.4], [-9.616, 9.616, -3.4], [-9.616, 13.462, -3.4], [-5.77, 7.693, -2.04], [-5.77, 11.539, -2.04], [-1.923, 3.846, -2.04], [-1.923, 7.693, -2.04], [-13.462, 15.386, -2.04], [1.923, 3.846, -2.04], [-9.616, 11.539, -2.04], [-9.616, 15.386, -2.04], [-3.846, 3.846, -0.68], [-3.846, 7.693, -0.68], [0.0, 0.0, -0.68], [0.0, 3.846, -0.68], [-7.693, 15.386, -0.68], [-11.539, 15.386, -0.68], [-7.693, 7.693, -0.68], [-7.693, 11.539, -0.68], [-3.846, 5.77, 0.68], [-3.846, 9.616, 0.68], [0.0, 1.923, 0.68], [0.0, 5.77, 0.68], [-11.539, 13.462, 0.68], [-11.539, 17.309, 0.68], [-7.693, 9.616, 0.68], [-7.693, 13.462, 0.68], [-1.923, 1.923, 2.04], [-1.923, 5.77, 2.04], [-13.462, 13.462, 2.04], [1.923, 1.923, 2.04], [-9.616, 9.616, 2.04], [-9.616, 13.462, 2.04], [-1.923, 9.616, 2.04], [-5.77, 9.616, 2.04], [-1.923, 3.846, 3.4], [-1.923, 7.693, 3.4], [-13.462, 15.386, 3.4], [1.923, 3.846, 3.4], [-9.616, 11.539, 3.4], [-9.616, 15.386, 3.4], [-5.77, 7.693, 3.4], [-5.77, 11.539, 3.4], [0.0, 0.0, 4.76], [0.0, 3.846, 4.76], [-7.693, 15.386, 4.76], [-11.539, 15.386, 4.76], [-7.693, 7.693, 4.76], [-7.693, 11.539, 4.76], [-3.846, 3.846, 4.76], [-3.846, 7.693, 4.76], [-0.007, 1.883, 6.162], [0.02, 5.79, 6.141], [-11.58, 13.47, 6.117], [-11.53, 17.323, 6.168], [-7.65, 9.611, 6.049], [-7.721, 13.465, 6.09], [-3.94, 5.762, 6.104], [-3.795, 9.629, 6.136], [-1.986, 5.657, 7.355], [-9.682, 13.545, 7.436], [-9.531, 9.591, 7.404], [-5.755, 9.7, 7.464], [-13.44, 13.467, 7.556], [-5.78, 5.814, 7.605], [1.934, 2.018, 7.573], [1.907, 5.58, 7.594], [-1.586, 3.835, 8.793], [-13.396, 15.416, 8.817], [0.823, 3.759, 8.834], [-9.519, 11.503, 8.831], [-7.745, 13.536, 8.916], [-9.246, 15.546, 9.096], [-5.839, 7.716, 9.082], [3.495, 3.724, 9.198], [-5.848, 11.548, 8.985], [-0.087, 7.248, 9.274], [-4.094, 9.429, 9.4], [-7.688, 9.436, 9.214], [-2.43, 6.476, 9.494], [-1.674, 9.111, 10.21], [1.911, 5.549, 10.377], [1.869, 2.028, 10.596], [-9.946, 17.45, 10.666], [-7.808, 11.45, 10.794], [-10.931, 12.327, 10.829], [-4.026, 11.468, 10.913], [-11.687, 15.322, 11.04], [-4.061, 7.594, 11.058], [-6.189, 13.542, 11.101], [-0.132, 3.805, 11.238], [-2.733, 4.462, 11.239], [-8.944, 14.357, 11.291], [-0.785, 6.343, 11.468], [-5.931, 9.561, 11.381], [3.682, 3.882, 11.555], [-1.139, 8.645, 13.068], [-0.212, 2.053, 13.156], [1.636, 3.929, 13.126], [-8.034, 9.64, 13.081], [-9.03, 16.374, 13.106], [-6.087, 11.656, 13.056], [-10.884, 14.282, 13.219], [-11.734, 17.149, 13.204], [-3.019, 6.651, 13.216], [-13.584, 15.292, 13.261], [-6.996, 14.52, 13.3], [-5.894, 7.58, 13.291], [-3.926, 9.51, 13.239], [-8.806, 12.415, 13.393], [0.895, 6.606, 13.574], [-1.112, 4.717, 13.617], [-6.105, 9.747, 15.119], [3.5, 3.943, 15.276], [-1.271, 6.861, 15.346], [-10.964, 12.614, 15.38], [-3.216, 4.895, 15.406], [-9.014, 14.512, 15.27], [-4.104, 11.602, 15.269], [1.635, 1.965, 15.46], [-4.106, 7.753, 15.402], [-9.926, 17.371, 15.45], [-8.843, 10.581, 15.552], [0.758, 4.739, 15.71], [-6.901, 12.499, 15.522], [-1.179, 2.784, 15.733], [-2.108, 9.588, 15.516], [-11.778, 15.386, 15.615], [-9.004, 12.674, 17.442], [0.457, 6.925, 17.566], [-4.288, 9.818, 17.327], [-13.886, 15.572, 17.611], [-6.145, 7.906, 17.299], [-11.901, 17.501, 17.561], [-7.003, 14.478, 17.519], [-1.381, 4.925, 17.614], [-7.015, 10.703, 17.602], [2.47, 4.86, 17.846], [-11.741, 13.585, 17.769], [-2.24, 7.759, 17.741], [-9.807, 15.516, 17.675], [-4.147, 5.82, 17.757], [-5.023, 12.528, 17.756], [0.62, 2.868, 17.98]]}}], "notes_on_the_results": {"notes": ["in all of its cells the two crystals have mixed, so the interface isn't abrupt: the barrier there is that of the mixed layer found, and not of the contact's own crystal and face, and the interface energy includes the heat of that reaction, as far as this thin cell and short search let it go", "the search could add or remove atoms at the chemical potentials given, as if from a reservoir, and the interface energy includes what that gained; had the two crystals been their only source, with pure elements left over, the same cells would give 0.34 J/m², or less if those elements reacted in turn"]}, "run_times": ["structure search with the learned potential PET-MAD, 4 runs (202 to 256 atoms): 758 to 1,535 s each on 16 vCPUs (AMD EPYC, Intel Xeon).", "r²SCAN relaxation in our DFT code, 2 runs (228 to 243 atoms): 195 to 222 s each on 60 vCPUs (Intel Xeon).", "r²SCAN single point in our DFT code (243 atoms): 513 s on 60 vCPUs (Intel Xeon).", "r²SCAN single point in our DFT code (228 atoms): 161 s on 60 vCPUs (Intel Xeon)."]}